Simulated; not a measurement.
{"material": "Al0.67Sc0.33N with Ga on 16.7% of the cation sites, as a (0001) film at -2% biaxial strain", "series": ["Al0.67Sc0.33N with 8 X on cation sites, in a cell of 48 formula units, as a film at -2% strain: the element X changes", "Al0.67Sc0.33N with n Ga on cation sites, in a cell of 48 formula units, as a film at -2% strain: the number n changes", "Al0.67Sc0.33N with 8 Ga on cation sites, in a cell of 48 formula units, as a film: the strain changes"], "method": "Plane-wave PAW DFT in our DFT code, with static nuclei, in a neutral periodic cell of 48 formula units, Al24Sc16Ga8N48. Structures were searched with the learned potential PET-MAD, which also proposed the steps, and relaxed on r²SCAN+rVV10's forces at the k-point (¼, ¼, ¼). Values in r²SCAN, PBEsol and LDA are each relaxed again in that functional, on its own lattice, and HSE06's are single points on the r²SCAN+rVV10 structures. Energies, gaps and charges are taken on four k-points that include Γ, after a search for lower electronic states, which also tries spin in the main method, and in the others if the gap is narrow. A gap is between the last filled and the first empty level there, a defect's included. The smooth cutoff is centred at 570 eV, or 510 eV in HSE06. The film is a bulk cell with no surfaces, whose plane is held at this strain from the same composition's stress-free wurtzite phase (positive is tensile). Its height is free. The cations are in one fixed quasi-random arrangement. Coordinations are Hoppe's effective ones, with their weighted bond lengths. The layered structure is the wurtzite's own cell, relaxed with each column's mean buckling held at zero, so it needn't be a minimum. Two cells' levels are lined up by the mean electrostatic potential at their N atoms. There is no vibrational, surface or interface energy.", "known_errors": ["The checks against measurements give mean differences, for r²SCAN+rVV10 unless another method is named. Our marks were set beforehand. A value's is in brackets, and changes between compositions or stresses have to be within 50% of their size, with 80% going the right way.", "The lattice constant a, against AlScN and GaScN films: 0.8% off on 13 values (mark 1%); the changes are 31% off; 9 of 9 go the right way. This met our marks.", "The ratio c/a, against AlScN, AlBN, GaScN and ZnMgO films: 0.9% off on 20 values (mark 1.5%); the changes are 33% off; 12 of 12 go the right way. This met our marks.", "The HSE06 gap, against AlScN, AlBN, AlYN and ZnMgO films: 12% off on 13 values (mark 10%); the changes are 39% off; 7 of 8 go the right way. This missed our marks.", "The dopant's share past which rock salt is lower than wurtzite, against where it first appears in films: 33% off on 4 values (mark 25%). This missed our marks. It's 49% against 35 to 40% in AlScN, 37% against 58% in ZnMgO, and 19% against 30% in AlCrN.", "Other dopants weren't checked, nor the effects of vacancies or strain.", "VASP's r²SCAN+rVV10 differs by 1% on 7 energies (of 339 meV per formula unit on average).", "In undoped crystals, on 33 energies (of 350 meV per formula unit on average), the differences from the RPA are 3% for r²SCAN+rVV10, 5% for r²SCAN, 9% for PBEsol, 6% for LDA and 4% for HSE06.", "A doped cell's stress-free phases are searched twice, the second time harder. So a lower form may remain.", "Another quasi-random arrangement of the dopants changed 36 energies between phases by 5% on average, and 27 meV per formula unit at most."], "energy_over_the_wurtzite_phase_meV_per_formula_unit": {"layered hexagonal (held flat)": {"r²SCAN+rVV10": 410.9, "r²SCAN": 418.1, "PBEsol": 371.9, "LDA": 373.5, "HSE06": 410.1, "methods_agree_on_the_sign": "yes"}}, "lowest_of_these": {"r²SCAN+rVV10": "wurtzite", "r²SCAN": "wurtzite", "PBEsol": "wurtzite", "LDA": "wurtzite", "HSE06": "wurtzite"}, "changes": {"from": "Al0.67Sc0.33N with Ga on 16.7% of the cation sites, as a (0001) film at 0% biaxial strain", "the layered hexagonal (held flat) phase's energy over the wurtzite phase's, in meV per formula unit": {"r²SCAN+rVV10": 144.4, "r²SCAN": 141.3, "PBEsol": 141.4, "LDA": 147.0, "HSE06": 142.0, "methods_agree_on_the_sign": "yes"}, "the wurtzite phase's gap, in eV": {"r²SCAN+rVV10": 0.23, "r²SCAN": 0.21, "PBEsol": 0.24, "LDA": 0.28, "HSE06": 0.25, "methods_agree_on_the_sign": "yes"}, "the wurtzite phase's last filled and first empty levels, in eV": {"HSE06": [-0.21, 0.05]}}, "phases": {"wurtzite": {"search": "PET-MAD relaxed 17 starts, of which 17 kept this phase, and r²SCAN+rVV10 refined 1.", "r²SCAN+rVV10": {"a_A": 3.204, "c_A": 5.164, "c_over_a": 1.611, "mean_u": 0.3824, "least_and_most_buckling_of_a_column_A": [0.44, 0.72], "volume_per_cation_site_A3": 22.96, "by_element": {"Al": {"coordination": 4.0, "bond_A": 1.891, "bader_charge_e": 2.5}, "Sc": {"coordination": 4.0, "bond_A": 2.058, "bader_charge_e": 1.87}, "Ga": {"coordination": 4.0, "bond_A": 1.949, "bader_charge_e": 1.64}, "N": {"coordination": 3.8, "bond_A": 1.941, "bader_charge_e": -2.15}}, "mean_stress_in_the_plane_GPa": -6.4}, "r²SCAN": {"a_A": 3.207, "c_A": 5.177}, "PBEsol": {"a_A": 3.208, "c_A": 5.161}, "LDA": {"a_A": 3.184, "c_A": 5.11}, "gap_eV": {"r²SCAN+rVV10": 3.93, "r²SCAN": 3.95, "PBEsol": 3.47, "LDA": 3.47, "HSE06": 4.83}}, "layered hexagonal (held flat)": {"r²SCAN+rVV10": {"a_A": 3.204, "c_A": 4.703, "c_over_a": 1.468, "mean_u": 0.5, "least_and_most_buckling_of_a_column_A": [0.0, 0.0], "volume_per_cation_site_A3": 20.91, "by_element": {"Al": {"coordination": 3.2, "bond_A": 1.802, "bader_charge_e": 2.51}, "Sc": {"coordination": 4.0, "bond_A": 2.01, "bader_charge_e": 1.85}, "Ga": {"coordination": 3.1, "bond_A": 1.828, "bader_charge_e": 1.68}, "N": {"coordination": 3.1, "bond_A": 1.854, "bader_charge_e": -2.15}}, "mean_stress_in_the_plane_GPa": -37.3}, "r²SCAN": {"a_A": 3.207, "c_A": 4.743}, "PBEsol": {"a_A": 3.208, "c_A": 4.671}, "LDA": {"a_A": 3.184, "c_A": 4.607}, "gap_eV": {"r²SCAN+rVV10": 2.1, "r²SCAN": 2.16, "PBEsol": 1.64, "LDA": 1.55, "HSE06": 2.87}, "last_filled_and_first_empty_levels'_shifts_from_the_wurtzite_phase_eV": {"HSE06": [1.43, -0.53]}}}, "r²SCAN+rVV10_structure_of_the_wurtzite_phase": {"cell_A": [[9.613, 0.0, 0.0], [0.0, 11.1, 0.0], [0.0, 0.0, 10.327]], "fractional_positions": {"Al": "0.9992 0.0090 0.9988; 0.1659 0.2438 0.0010; 0.9973 0.1602 0.2477; 0.9946 0.0069 0.5017; 0.9947 0.1668 0.7517; 0.1587 0.9255 0.2551; 0.9919 0.4959 0.5087; 0.9960 0.6692 0.7458; 0.1597 0.9206 0.7491; 0.3333 0.1675 0.2577; 0.5050 0.4085 0.2570; 0.5097 0.2500 0.4963; 0.3375 0.4961 0.0080; 0.5002 0.7484 0.9988; 0.5079 0.9203 0.2559; 0.5101 0.7504 0.5036; 0.5040 0.9137 0.7455; 0.8328 0.2445 0.9975; 0.6697 0.1620 0.2562; 0.8327 0.2482 0.5031; 0.6726 0.1635 0.7454; 0.8367 0.9226 0.2545; 0.6744 0.4999 0.5033; 0.8387 0.9222 0.7470", "Sc": "0.1623 0.4101 0.2434; 0.9971 0.4955 0.9872; 0.1582 0.7550 0.0009; 0.1603 0.7543 0.4960; 0.3327 0.9968 0.0061; 0.5027 0.2523 0.0054; 0.3367 0.0001 0.4865; 0.3315 0.1634 0.7409; 0.5063 0.4151 0.7453; 0.3379 0.6717 0.2412; 0.3342 0.4965 0.4920; 0.3341 0.6699 0.7539; 0.6688 0.9995 0.9961; 0.8315 0.4104 0.2518; 0.8318 0.7551 0.9938; 0.6680 0.6697 0.2505", "Ga": "0.1556 0.2515 0.5004; 0.1636 0.4139 0.7548; 0.9949 0.6716 0.2578; 0.6727 0.9998 0.5026; 0.8322 0.4117 0.7486; 0.6621 0.4984 0.0008; 0.8302 0.7524 0.5051; 0.6714 0.6696 0.7497", "N": "0.9980 0.0013 0.1859; 0.1650 0.2308 0.1861; 0.9907 0.1662 0.4345; 0.1476 0.4168 0.4426; 0.9994 0.0060 0.6866; 0.1492 0.2512 0.6894; 0.9995 0.1714 0.9381; 0.1812 0.4068 0.9494; 0.9954 0.5112 0.1850; 0.1573 0.7632 0.2050; 0.9865 0.6554 0.4465; 0.1489 0.9295 0.4355; 0.9984 0.5031 0.6962; 0.1540 0.7574 0.6993; 0.9964 0.6657 0.9250; 0.1543 0.9287 0.9329; 0.3357 0.0004 0.2174; 0.5028 0.2436 0.2084; 0.3352 0.1841 0.4431; 0.5195 0.4117 0.4417; 0.3328 0.9838 0.6907; 0.5149 0.2403 0.6795; 0.3273 0.1685 0.9414; 0.4949 0.4240 0.9431; 0.3463 0.4887 0.1950; 0.5054 0.7686 0.1789; 0.3469 0.6760 0.4440; 0.5172 0.9077 0.4375; 0.3248 0.4962 0.6902; 0.5114 0.7551 0.6850; 0.3376 0.6603 0.9620; 0.4993 0.9034 0.9278; 0.6696 0.0014 0.2012; 0.8328 0.2343 0.1828; 0.6717 0.1671 0.4405; 0.8330 0.4120 0.4548; 0.6698 0.9988 0.6950; 0.8342 0.2439 0.6873; 0.6748 0.1706 0.9278; 0.8193 0.4044 0.9392; 0.6562 0.4930 0.1892; 0.8400 0.7639 0.1947; 0.6669 0.6628 0.4509; 0.8395 0.9193 0.4407; 0.6791 0.5070 0.6848; 0.8375 0.7578 0.6961; 0.6557 0.6630 0.9400; 0.8471 0.9283 0.9286"}}, "run_times": ["one phase's search with PET-MAD, and its r²SCAN+rVV10 relaxations in our DFT code, 2 runs (96 atoms): 183 to 266 s each on 4 vCPUs (AMD EPYC).", "one phase's r²SCAN+rVV10 relaxations in our DFT code as a clamped film, with starts and steps from PET-MAD (96 atoms): 132 s on 4 vCPUs (AMD EPYC).", "one route's r²SCAN+rVV10 relaxations and elastic bands in our DFT code, with starts and steps from PET-MAD (96 atoms): 758 s on 4 vCPUs (AMD EPYC).", "r²SCAN+rVV10 single points in our DFT code, with a search for lower electronic states and Bader charges (96 atoms): 350 s on 8 vCPUs (AMD EPYC).", "the phases, bands and saddle relaxed again in r²SCAN, in our DFT code, with steps from PET-MAD (96 atoms): 896 s on 8 vCPUs (Intel Xeon).", "r²SCAN single points in our DFT code, with a search for lower electronic states (96 atoms): 217 s on 8 vCPUs (AMD EPYC).", "the phases, bands and saddle relaxed again in PBEsol, in our DFT code, with steps from PET-MAD (96 atoms): 1,233 s on 8 vCPUs (Intel Xeon).", "PBEsol single points in our DFT code, with a search for lower electronic states (96 atoms): 102 s on 8 vCPUs (Intel Xeon).", "the phases, bands and saddle relaxed again in LDA, in our DFT code, with steps from PET-MAD (96 atoms): 983 s on 8 vCPUs (Intel Xeon).", "LDA single points in our DFT code, with a search for lower electronic states (96 atoms): 84 s on 8 vCPUs (Intel Xeon).", "HSE06 single points in our DFT code, with a search for lower electronic states (96 atoms): 775 s on 16 vCPUs (AMD EPYC)."]}